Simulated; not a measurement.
{"formula": "Hf3CoPd2Zn3", "space_group": "P-62m", "property": "electric field gradients and quadrupole couplings", "method": {"name": "r²SCAN", "program": "our DFT code", "known_error": "In our tests on 74 crystals, 83 quadrupole couplings of various elements lay typically 10% from the measured ones, and within 25% four times in five, though small ones can be far off."}, "notes": ["The gradients are for atoms at rest. Vzz is the tensor's principal value of largest size. A coupling is the size of eQVzz/h, for the isotope's tabulated quadrupole moment Q (Stone, IAEA, INDC(NDS)-0833, 2021).", "Spin–orbit coupling is left out, which can move the gradients at and beside Hf. In our tests it moved some heavy elements' by next to nothing, and Bi's in Bi₂Se₃ by over half.", "The gradient at Pd is what is left of large parts that cancel. In our repeats of gradients over 0.3 × 10²¹ V/m² that passed our other checks, our DFT code's and VASP's sizes differed by over a quarter at 3 of 36 sites of Pd and 12 of 55 of Pt.", "The remaining notes are on the crystal's structure and ground state.", "r²SCAN puts the magnetic metals Cr, Fe and Co too low in energy beside many of their compounds, so one that has been made can seem unstable, most of all where that element is among its competing phases."], "caution": "Some of these results are doubtful; see the notes after them.", "values": {"sites": {"Hf": {"Vzz_1e21_V_per_m2": -13.3, "asymmetry": 0.61, "isotope": "177Hf", "quadrupole_coupling_size_MHz": 1087, "highest_NQR_line_MHz": 224}, "Co": {"Vzz_1e21_V_per_m2": 2.17, "asymmetry": 0.0, "Vzz_axis": "along c", "isotope": "59Co", "quadrupole_coupling_size_MHz": 22.1, "highest_NQR_line_MHz": 4.73}, "Pd": {"Vzz_1e21_V_per_m2": 0.22, "asymmetry": 0.0, "isotope": "105Pd", "quadrupole_coupling_size_MHz": 3.47, "highest_NQR_line_MHz": 1.04}, "Zn": {"Vzz_1e21_V_per_m2": 1.18, "asymmetry": 0.49, "isotope": "67Zn", "quadrupole_coupling_size_MHz": 3.48, "highest_NQR_line_MHz": 1.0}}}, "structure": {"cell": {"a": 7.308, "c": 3.176}, "sites": [["Hf", "3f", 0.2677, 0, 0], ["Co", "1b", 0, 0, 0.5], ["Pd", "2c", "1/3", "2/3", 0], ["Zn", "3g", 0.6221, 0, 0.5]], "relaxed_in": "r²SCAN", "starting_structure": "a calculated one from the Alexandria database"}, "ground_state": {"method": "r²SCAN", "program": "our DFT code", "energy_above_hull_meV_per_atom": 77, "magnetic_order": "none"}, "notes_on_the_results": {"notes": ["By Löwdin's projections, Co's d orbitals hold 7.93 electrons, and dxy + dx²−y² − (dxz + dyz)/2 − dz² is −0.06, with z along the axis of Vzz. These counts move charge from anions to cations, so they compare only between sites with like neighbours, and to about 0.03 electron. A positive imbalance makes Vzz more positive, but uneven p orbitals, which aren't counted, often outweigh it.", "At Hf, Pd and Zn, a coarser mesh of k-points may change the gradient by up to a quarter, or by 0.04 × 10²¹ V/m² where it is small."]}, "run_times": {"this_property": ["Our DFT code, r²SCAN single point with electric field gradients (9 atoms, 3,146 k-points): 30 s on 16 vCPUs (AMD EPYC).", "Our DFT code, r²SCAN single point with electric field gradients (9 atoms, 1,620 k-points): 76 s on 4 vCPUs (AMD EPYC).", "Our DFT code, r²SCAN single point (9 atoms, 784 k-points): 83 s on 4 vCPUs (Intel Xeon).", "Together these used 19 vCPU-minutes."]}}